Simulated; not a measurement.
{"formula": "BiNbSe2", "space_group": "R-3m", "property": "electric field gradients and quadrupole couplings", "method": {"name": "r²SCAN", "program": "dft", "known_error": "In our tests on 74 crystals, 83 quadrupole couplings of various elements lay typically 10% from the measured ones, and within 25% four times in five, though small ones can be far off."}, "notes": ["The gradients are for atoms at rest. Vzz is the tensor's principal value of largest size. A coupling is the size of eQVzz/h, for the isotope's tabulated quadrupole moment Q (Stone, IAEA, INDC(NDS)-0833, 2021, and for Bi arXiv:2503.19488). The gradients are calculated with harder PAW data than usual, which can change the gradients at elements other than Bi by about a tenth.", "Spin–orbit coupling is left out, which can move the gradients at and beside Bi. In our tests it moved some heavy elements' by next to nothing, and Bi's in Bi₂Se₃ by over half."], "caution": "Some of these results are doubtful; see the notes after them.", "structure": {"cell": {"a": 3.496, "c": 27.941}, "sites": [["Bi", "3a", 0, 0, 0], ["Nb", "3b", 0, 0, 0.5], ["Se", "6c", 0, 0, 0.1073]], "relaxed_in": "r²SCAN", "starting_structure": "a calculated one from the Alexandria database"}, "values": {"sites": {"Bi": {"Vzz_1e21_V_per_m2": 60.3, "asymmetry": 0.0, "Vzz_axis": "along c (towards a neighbouring Se)", "isotope": "209Bi", "quadrupole_coupling_size_MHz": 615, "highest_NQR_line_MHz": 103}, "Nb": {"Vzz_1e21_V_per_m2": -7.45, "asymmetry": 0.0, "isotope": "93Nb", "quadrupole_coupling_size_MHz": 57.6, "highest_NQR_line_MHz": 9.61}, "Se": {"Vzz_1e21_V_per_m2": 8.1, "asymmetry": 0.0}}}, "ground_state": {"method": "r²SCAN", "program": "dft", "energy_above_hull_meV_per_atom": 123, "magnetic_order": "none"}, "notes_on_the_results": {"notes": ["By Löwdin's projections, Bi's p orbital along the axis of Vzz holds 0.79 electrons, and the two across it 1.05 each on average. These counts move charge from anions to cations, so they compare only between sites with like neighbours, and to about 0.03 electron. In our tests such counts followed large changes of a gradient, but not always those of about 10%.", "At Nb and Se, a coarser mesh of k-points may change the gradient by up to a quarter, or by 0.04 × 10²¹ V/m² where it is small."]}, "run_times": {"this_property": ["r²SCAN single point with electric field gradients, 2 runs (4 atoms, 800 eV cutoff): 26 s (4,563 k-points) and 52 s (10,816 k-points) on 16 vCPUs (AMD EPYC).", "r²SCAN single point (4 atoms, 2,700 k-points): 26 s on 4 vCPUs (AMD EPYC).", "Together these used 23 vCPU-minutes."]}}